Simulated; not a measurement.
{"material": "amorphous Si₇₃H₂₇ at 2.090 g/cm³", "nominal_atomic_percent": {"H": 27.0, "Si": 73.0}, "how_its_cells_were_made": "Learned potentials (NEPs) cooled 6 melts of about 126 atoms (starting temperature 2000 to 2200 K) at 4.4 to 75 K/ps, at the stated density. Of several coolings of each, the amorphous one of lowest energy was annealed by the learned potential PET-MAD. The amorphous ones were 6 from NEP89. VASP, in r²SCAN+rVV10 without spin, then relaxed each glass's atoms at 0 K. Springs hindered gas molecules from forming while it was hot. The density is an input. So fast a quench leaves far more dangling bonds than a real film has, and the composition may really crystallise or unmix.", "cell": "Number 3 of 6. One cell's values scatter about the glass's.", "atoms_in_the_cell": {"H": 34, "Si": 92}, "structure": {"method": "A learned potential's quench, last relaxed in r²SCAN+rVV10 by our DFT code.", "cubic_cell_side_angstrom": 12.765, "positions_angstrom": {"H": [[3.01, 12.36, 5.21], [0.19, 1.86, 7.99], [1.86, 4.84, 6.98], [11.61, 11.15, 2.11], [4.32, 10.8, 2.41], [0.33, 3.68, 5.08], [9.18, 0.9, 2.31], [0.81, 0.11, 9.04], [0.8, 3.78, 1.46], [11.55, 12.7, 9.15], [2.73, 1.76, 7.07], [10.27, 10.83, 0.8], [1.04, 5.83, 0.28], [9.44, 12.63, 12.29], [3.86, 0.92, 3.01], [1.86, 0.8, 11.01], [4.41, 5.73, 5.87], [12.74, 1.77, 1.39], [0.43, 12.14, 11.43], [12.51, 1.33, 10.33], [12.38, 4.07, 8.85], [3.23, 2.51, 4.72], [1.61, 6.21, 10.89], [3.34, 4.4, 1.8], [1.67, 4.34, 9.07], [12.72, 11.98, 3.96], [2.19, 12.08, 2.54], [10.95, 0.2, 1.3], [10.93, 0.79, 5.73], [1.28, 0.05, 6.81], [10.8, 1.88, 3.67], [2.4, 1.88, 12.27], [2.0, 4.47, 3.81], [12.1, 5.11, 2.4]], "Si": [[4.71, 0.63, 1.81], [6.09, 3.55, 3.47], [9.33, 9.23, 6.59], [2.56, 3.3, 11.86], [5.77, 0.93, 5.99], [9.21, 11.19, 12.62], [10.35, 7.38, 7.71], [3.44, 10.06, 0.42], [7.44, 4.7, 6.24], [5.18, 8.27, 6.44], [6.04, 8.46, 9.86], [5.05, 10.6, 3.73], [2.83, 10.74, 9.84], [10.06, 3.43, 0.77], [7.32, 2.07, 11.28], [9.91, 8.37, 1.77], [6.32, 12.3, 9.54], [8.38, 4.22, 8.32], [5.05, 6.08, 12.53], [9.69, 0.68, 6.57], [0.61, 7.4, 3.13], [0.64, 11.48, 6.93], [0.09, 10.74, 11.78], [1.43, 6.16, 6.43], [8.14, 7.98, 10.68], [2.15, 5.94, 4.05], [7.32, 8.56, 5.52], [4.84, 4.8, 8.92], [8.61, 12.59, 3.17], [4.4, 11.91, 5.53], [5.99, 0.04, 11.75], [9.31, 10.0, 10.65], [1.96, 10.67, 2.1], [2.89, 3.66, 9.57], [9.38, 10.33, 3.12], [12.12, 7.74, 9.19], [5.8, 2.64, 1.41], [11.97, 2.97, 7.94], [6.13, 6.89, 8.11], [12.24, 8.12, 1.2], [7.77, 6.45, 4.68], [4.34, 10.25, 7.15], [2.13, 9.95, 7.77], [7.18, 9.55, 3.39], [11.48, 7.42, 4.43], [11.8, 3.88, 5.81], [0.07, 10.78, 4.85], [6.54, 12.08, 2.36], [0.76, 4.38, 0.1], [8.05, 3.08, 4.63], [4.64, 2.79, 5.13], [6.62, 8.89, 1.14], [10.66, 4.75, 2.53], [12.6, 10.41, 1.26], [10.9, 7.89, 12.12], [3.96, 8.63, 4.48], [9.78, 2.31, 8.27], [1.72, 9.31, 3.96], [9.56, 11.35, 7.51], [1.51, 7.76, 8.18], [4.13, 4.1, 0.56], [11.4, 1.78, 11.21], [6.96, 11.1, 0.32], [7.75, 3.42, 0.35], [9.13, 6.23, 9.35], [10.32, 3.2, 4.18], [11.47, 4.06, 11.75], [7.11, 5.66, 0.77], [11.81, 6.15, 6.29], [2.0, 9.41, 11.5], [6.53, 3.22, 9.35], [11.43, 1.48, 0.75], [11.55, 9.8, 10.15], [2.12, 0.15, 9.72], [9.31, 1.2, 10.27], [10.82, 9.61, 4.82], [8.55, 11.87, 9.48], [4.43, 7.99, 1.01], [9.64, 6.64, 3.32], [8.33, 7.53, 0.21], [3.82, 12.4, 12.68], [3.31, 1.66, 8.44], [4.59, 6.75, 10.37], [5.05, 10.46, 9.31], [6.23, 5.81, 3.04], [2.35, 7.38, 10.34], [7.93, 0.85, 5.15], [4.13, 6.85, 3.06], [5.63, 1.34, 8.26], [11.66, 11.4, 8.44], [5.08, 4.58, 6.54], [11.08, 6.07, 10.64]]}}, "density": {"method": "It's an input.", "g_per_cm3": 2.09}, "pressure": {"method": "The static pressure at that density, in r²SCAN+rVV10 by our DFT code.", "known_error": "It was within 1.5 GPa of VASP's in 19 films. It depends on the quench, and isn't a prediction of a deposited film's stress.", "gpa": 3.4}, "thermal_conductivity": {"method": "Calculated by the harmonic theory of Allen and Feldman, in r²SCAN+rVV10 without spin, by our plane-wave PAW DFT code. That relaxed the cell's atoms again at its volume, to 0.003 eV/Å, and found its force constants by perturbation theory, at 500 eV and the k-point (¼, ¼, ¼). They were interpolated to 4×4×4 wavevectors, with the long-ranged forces of the Born charges. A mode's diffusivity sums its couplings to the others by the heat flux, and we gave that sum's delta function a Gaussian's standard deviation of 1.1 meV, which is four spacings of the lower half of the modes. The modes have Bose–Einstein statistics, and the structure is frozen at every temperature. Anharmonicity, the long free paths of sound waves, any electrons' heat and a film's interfaces are left out.", "known_error": "It failed its check, and can read far too low. For 17 films of silicon nitride, silicon and carbon at room temperature, it gave a median 0.7 of the measured value, and 0.4 to 1.0 for eight in ten. It told them apart no better than one constant does. Hydrogenated silicon came out at a third of the measured value, and a bulk diamond-like carbon at under a tenth. Three carbon films read 0.8 to 1.5 at room temperature, and 0.4 to 0.9 at 100 K.", "cautions": ["Some of these results are doubtful; see the notes after them."], "at_300_k_w_per_m_k": 0.524, "along_x_y_and_z_at_300_k_w_per_m_k": [0.473, 0.537, 0.561], "by_temperature_w_per_m_k": {"100 K": 0.332, "150 K": 0.418, "200 K": 0.47, "250 K": 0.502, "300 K": 0.524, "400 K": 0.548, "500 K": 0.561, "600 K": 0.569}, "notes_on_the_results": {"cautions": ["In this cell, halving or doubling the Gaussian changes the value at 100 K by 11%."]}}, "dielectric_response": {"method": "Perturbation theory in r²SCAN+rVV10 by our DFT code, on a shifted 2×2×2 mesh, with the ions' part from the harmonic modes at Γ. One soft mode can dominate that part in a cell.", "known_error": "These weren't checked against measurements, and defect levels in a quenched cell's gap can inflate them. In 16 cells the electronic constant was a median 7% above that of a method in VASP, and the static one 11%.", "electronic_dielectric_constant": 12.5, "static_dielectric_constant": 14.0, "mean_born_charges_e": {"H": -0.6, "Si": 0.22}}, "run_times": ["r²SCAN+rVV10 relaxation, perturbation theory with a field and Allen–Feldman sums in our DFT code (126 atoms): 2,128 s on 16 vCPUs (AMD EPYC)."]}